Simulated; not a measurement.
{"step": "CH3NH2* → CH2NH2* + H*", "face": "CoSi₂(111)", "about": "Part of a network of reactions for the thermal atomic layer deposition of CoSi2 on itself. The slab was cut from the crystal at rev-vdW-DF2's lattice (a = 5.349 Å), and is 10.7 Å thick, with its lowest 50% of atoms held and Si outermost. In rev-vdW-DF2 it had the lowest surface energy of 18 endings of 9 low-index faces that aren't polar, each in its smallest cell, at chemical potentials midway between those of the film's equilibria with its two neighbouring solids. In rev-vdW-DF2's tests of this slab with Cl, CO and an adatom, a finer k-mesh than the energies' moved an energy of adsorption by up to 0.02 eV (1.6%), a wider cell (where the site was the same) by 0.01 eV (1.2%), and more held layers by 0.09 eV (7.5%), where the percentages are of those energies' mean size.", "method": "Plane-wave PAW DFT in our DFT code. rev-vdW-DF2 made the structures and vibrations, from starts that learned potentials proposed, and r²SCAN+rVV10, optB88-vdW and RPBE are single points on those structures. optB88-vdW is close kin to rev-vdW-DF2, so their agreement shows little, and RPBE has no dispersion, so it binds large fragments too weakly. A star marks what is adsorbed. Each fragment is alone in its cell on a clean face, where a film that grows is crowded and rough. Energies are electronic, with no zero-point energy unless they say so. The slab is Co36Si72, with its lowest 54 atoms held, in a cell of 1.12 nm² by 27.5 Å, with a dipole correction. Its k-mesh is 2×2 shifted for structures and 3×3 shifted for energies, which are extrapolated from a Gaussian smearing of 0.2 eV. Each energy had a search for lower electronic states. rev-vdW-DF2's also tested for a magnet, and the other methods have spin only where it found one. Wavenumbers are with the slab held still, so by the reduced mass the stretch of a bond to one of its atoms is too low, by up to about half where that atom is much the lighter. Reactants and products are each at their lowest found, and apart, from runs that aren't among those timed here. Free molecules and solids were relaxed in rev-vdW-DF2 too, in cells and meshes of their own, and each method has one cutoff for them and the slab. Atoms count as bonded within 1.22 times the sum of their covalent radii plus 0.1 Å, and hollows of different stacking aren't told apart.", "search": "The learned potential PET-MAD began 18 scans and 40 guesses with the bonds half made, and refined the lowest, which it also tried at 24 other places. Another learned potential climbed from 32 copies of the lowest tops. DFT tried 2 of the lowest paths, and a lower one may exist. Moves between sites and conformers are taken to be faster than the step. One calculator jumped between all these structures, which is the likely cause of any warning on its trajectory's energy.", "known_errors": ["Against 15 barriers of small molecules on Ru, Rh, Ir and NiAl, derived from measurements (three are those of functionals that match molecular beams, one of them RPBE), the mean absolute error was 0.41 eV (46% of the mean size) in rev-vdW-DF2, 0.50 (55%) in r²SCAN+rVV10, 0.35 (39%) in optB88-vdW and 0.16 (18%) in RPBE. On average rev-vdW-DF2 put the 7 from the gas 0.56 eV (77%) too low, the 5 splittings on the surface 0.29 eV (31%) too low and the 3 recombinations 0.28 eV (22%) too high. In rev-vdW-DF2, 29 differences between them of over 0.2 eV (0.87 on average) were 58% off, and 86% had the right sign. So rev-vdW-DF2 missed our pass mark (0.2 eV and 25%, with differences under 50% off and 85% right in sign). RPBE met it. Trends between faces are barely tested. No measured case had a halogen, a precursor or a large ligand, or was on Mo or a silicide.", "A random 162 steps were searched again on PET-MAD alone, about three times as hard and from another seed. In rev-vdW-DF2 its top was over 0.1 eV lower (about 14% of a typical barrier) in 24, and that much higher in 11. Only 10 of the lower ones were converged saddles that lead to the products, and those were at most 0.5 eV lower.", "As a test of the program alone, VASP made r²SCAN+rVV10 single points on the same structures for 1099 steps of smaller fragments without spin. Its barriers differed from our DFT code's by a mean 0.004 eV (0.6% of their mean size), and by at most 0.03."], "outcome": "The top is a saddle that was converged on DFT's forces, with a negative curvature along its mode. DFT relaxations from its two sides gave the structures before and after it. Those could stop at 0.05 eV/Å, so either may be a shelf and no true minimum.", "top_above_the_reactants_eV": {"rev-vdW-DF2": 1.44, "r²SCAN+rVV10": 1.36, "optB88-vdW": 1.56, "RPBE": 1.62, "range": "0.26 eV, 17% of their mean size (0.20 eV without RPBE)"}, "top_above_the_free_molecule_eV": {"rev-vdW-DF2": 0.27, "r²SCAN+rVV10": -0.02, "optB88-vdW": 0.42, "RPBE": 1.04, "range": "1.06 eV, 242% of their mean size (0.44 eV without RPBE)", "signs": "too near zero to tell"}, "reaction_energy_eV": {"rev-vdW-DF2": 0.56, "r²SCAN+rVV10": 0.39, "optB88-vdW": 0.62, "RPBE": 0.73, "range": "0.34 eV, 59% of their mean size (0.23 eV without RPBE)", "signs": "agree"}, "rates": {"about": "By transition-state theory, at kT/h over the highest in free energy of the top and the two sides, with no tunnelling, diffusion or count of equivalent paths. Where two fragments meet, a constant is per site, and is to be multiplied by both coverages. The adsorbate's atoms vibrate harmonically on a rigid slab, with imaginary modes and those under 50 cm⁻¹ raised to that, which understates the entropy of what is loosely bound.", "°C": [200, 300, 400], "forward": {"rev-vdW-DF2_zero_point_change_to_the_top_eV": -0.15, "rev-vdW-DF2_prefactor_over_the_top_at_300_°C_per_s": "4.1e+11", "log10_rate_constant_per_s": {"rev-vdW-DF2": [-2.1, 0.3, 2.0], "r²SCAN+rVV10": [-1.3, 1.0, 2.6], "optB88-vdW": [-3.5, -0.8, 1.0], "RPBE": [-4.1, -1.3, 0.6], "range": [2.8, 2.3, 2.0], "range_without_RPBE": [2.2, 1.8, 1.6]}}, "backward": {"rev-vdW-DF2_zero_point_change_to_the_top_eV": -0.02, "rev-vdW-DF2_prefactor_over_the_top_at_300_°C_per_s": "7.1e+12", "log10_rate_constant_per_s": {"rev-vdW-DF2": [3.6, 5.3, 6.4], "r²SCAN+rVV10": [2.7, 4.5, 5.8], "optB88-vdW": [3.0, 4.8, 6.0], "RPBE": [3.5, 5.2, 6.4], "range": [0.9, 0.8, 0.6], "range_without_RPBE": [0.9, 0.8, 0.6]}}, "from_the_gas": {"about": "Of an ideal gas that is trapped at every collision, and then either leaves or takes this step, on 15 sites a nm².", "collisions_per_site_and_s_at_10_Pa": [14000.0, 13000.0, 12000.0], "log10_chance_per_collision": {"rev-vdW-DF2": [-7.3, -6.8, -6.4], "r²SCAN+rVV10": [-4.2, -4.2, -4.2], "optB88-vdW": [-8.8, -8.1, -7.5], "RPBE": [-15.5, -13.5, -12.2], "range": [11.3, 9.3, 8.0], "range_without_RPBE": [4.6, 3.9, 3.3]}}}, "in_rev-vdW-DF2": {"apart": {"CH3NH2*": "N to 1 Si", "CH2NH2*": "C to 1 Si; N to 1 Co", "H*": "H to 1 Co and 1 Si"}, "along_the_path": {"before": {"eV_against_the_top_on_the_structures_mesh": -1.46, "parting_C1–H2_Å": 1.1, "bonded": "N to 1 Si"}, "top": {"eV_against_the_top_on_the_structures_mesh": 0.0, "parting_C1–H2_Å": 1.48, "bonded": "C to 1 Co; H to 1 Co; N to 1 Si"}, "after": {"eV_against_the_top_on_the_structures_mesh": -0.33, "parting_C1–H2_Å": 2.14, "bonded": "C to 1 Co and 1 Si; H to 1 Co and 1 Si; N to 1 Si"}}, "at_the_top": {"bonds_to_the_slab_Å": {"C1–Co(s)": [2.2], "H2–Co(s)": [1.55], "N5–Si(s)": [1.96]}, "own_bonds_Å": {"C1–H3": 1.1, "C1–H4": 1.1, "C1–N5": 1.49, "N5–H6": 1.03, "N5–H7": 1.03}, "bader_charge_e": -0.27, "bader_charges_e": {"C1": 0.1, "H2": -0.07, "H3": 0.04, "H4": 0.07, "N5": -1.2, "H6": 0.4, "H7": 0.39}, "work_function_eV": {"clean": 5.15, "with_it": 4.01}, "d_band_centre_of_the_bonded_atoms_when_clean_eV": -1.26, "largest_move_of_a_slab_atom_Å": 0.32, "wavenumbers_cm-1": "888i 126 181 225 359 424 629 683 814 942 1003 1050 1190 1250 1414 1551 1814 2934 2992 3275 3358", "structure_Å": "C1 0.00 0.00 1.73; H2 1.24 -0.41 1.03; H3 0.64 0.14 2.62; H4 -0.69 0.85 1.67; N5 -0.82 -1.24 1.83; H6 -0.24 -2.08 2.02; H7 -1.58 -1.19 2.52; Co(s) 0.67 -0.06 -0.37; Si(s) -1.31 -1.29 -0.06"}}, "notes": ["No barrier was sought between the gas and its adsorbed state."], "run_times": ["a search for a fragment's poses with the learned potential PET-MAD (115 atoms): 315 s on 16 vCPUs (AMD EPYC).", "a search for a step's saddles with the learned potential PET-MAD (115 atoms): 2,411 s on 16 vCPUs (AMD EPYC).", "rev-vdW-DF2 search for a saddle and its ends in our DFT code, with the learned potential PET-MAD choosing the steps (115 atoms): 1,082 s on 16 vCPUs (AMD EPYC).", "rev-vdW-DF2 relaxation of a slab in our DFT code (108 atoms): 32 s on 16 vCPUs (AMD EPYC).", "rev-vdW-DF2 single point on a slab in our DFT code, with a search for lower electronic states, 3 runs (108 to 115 atoms): 19 to 404 s each on 16 vCPUs (AMD EPYC).", "r²SCAN+rVV10 single point on a slab in our DFT code, with a search for lower electronic states, 2 runs (108 to 115 atoms): 115 to 221 s each on 16 vCPUs (AMD EPYC).", "optB88-vdW single point on a slab in our DFT code, with a search for lower electronic states, 2 runs (108 to 115 atoms): 45 to 84 s each on 16 vCPUs (AMD EPYC).", "RPBE single point on a slab in our DFT code, with a search for lower electronic states, 2 runs (108 to 115 atoms): 34 to 56 s each on 16 vCPUs (AMD EPYC).", "searches for saddles and their ends with a learned potential, and not DFT (115 atoms): 25 s on one shared H100.", "rev-vdW-DF2 force constants of an adsorbate by finite differences in our DFT code, 2 runs (115 atoms): 336 to 491 s each on 16 vCPUs (AMD EPYC)."]}